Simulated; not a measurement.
{"molecule": "VI2", "what": "The cross section and rate for the ionisation of vanadium diiodide by electrons, with its polarisability, in the gas", "formula": "I2V", "about": "Each species is calculated as one molecule in vacuum, in its lowest form found. Molecules are chosen to fill series, and some have never been made.", "series": ["The ions of MI2, in the gas", "The ions of VX2, in the gas", "The ions of VIₙ, in the gas"], "method": {"structure": "The lowest form found of the neutral, a quartet, from starts that the learned potential OrbMol-v2 proposed. It was relaxed in ωB97X-D3(BJ), in PySCF.", "cross_section": "The binary-encounter-Bethe (BEB) model of Kim and Rudd (Phys. Rev. A 50, 3954), a formula with no fitted constant, on the binding and kinetic energies of Hartree–Fock orbitals from PySCF 2.15.1. Those are in def2-TZVP. The level with the largest share (57%) of the orbital that ωB97X-D3(BJ)'s ion lacks is moved to ωB97M-V's vertical ionisation energy, as is any that lies above that, and the others keep Hartree–Fock's energies, which are often too deep. The rates depend strongly on those levels, so they're rougher than the peak. It's the total over all the ions that a collision gives, but leaves out excitation followed by autoionisation. Orbitals of like energies are listed together. Atoms beyond Ne have that basis uncontracted, and SBKJC core potentials, after Huo and Kim (Chem. Phys. Lett. 319, 576). Ionisation from those cores is left out.", "on_G₀W₀'s_levels": "The same sum, on ωB97X-D3(BJ)'s orbitals in that basis, with their binding energies from PySCF's G₀W₀ (density-fitted, by analytic continuation), and with no level moved. Each estimates a band of the photoelectron spectrum, without spin–orbit coupling, though beyond about 20 eV a real band often breaks up into satellites. Levels that DFT puts deeper than 40 eV only keep DFT's energies, and are marked so. A level's make-up is Löwdin's, in the free atoms' orbitals. Each spin has levels of its own, which only roughly stand for the ion's multiplets.", "dipole_and_polarisability": "ωB97M-V without its VV10 term, in PySCF, with all electrons in x2c-TZVPPall and diffuse functions. The polarisability is the electronic part alone, from the dipole in small static fields."}, "checks_against_measurements": ["On 1 measured peak cross section of a transition metal's compound, BEB on Hartree–Fock's levels is off by 0.30 Å² (2.0%), but that is too few to judge. BEB on G₀W₀'s levels is off by 9.7%.", "The rates, and the cross sections away from the peak, aren't checked.", "On 23 measured first photoelectron bands of transition metals' compounds (mostly closed shells), G₀W₀ is off by a mean of 0.25 eV (2.6%) and at most 0.7 eV, which passes the limit of 5% that was set beforehand. Their deeper levels aren't checked.", "On 16 measured polarisabilities (of hydrides, halides, three metallocenes and OsO4), ωB97M-V is off by a mean of 0.31 Å³ (3.6%), which passes the limit of 6% that was set beforehand, as do its trends. It had no case like this one, so this counts as unchecked."], "doubts": ["Some of these results are doubtful; see the notes after them."], "vertical_ionisation_energy_eV": {"ωB97M-V": 9.14, "PBE0-D3(BJ)": 8.8, "r²SCAN-D4": 8.65, "B2GP-PLYP-D3(BJ)": 8.77, "CCSD(T)": 8.85}, "Hartree–Fock_orbitals_[binding_eV,kinetic_eV,electrons]": [[10.2, 16.7, 2], [10.4, 12.7, 6], [10.9, 15.7, 2], [11.2, 30.9, 1, "moved to the ionisation energy"], [12.1, 15.6, 1], [14.9, 124.0, 2], [15.2, 98.8, 1], [23.9, 10.8, 3], [24.1, 12.2, 1], [52.8, 73.7, 3], [60.1, 74.5, 3], [86.0, 40.5, 1], [92.0, 40.8, 1]], "BEB_cross_section_Å²": {"10 eV": 0.072, "12 eV": 1.66, "15 eV": 4.58, "20 eV": 8.2, "30 eV": 12.0, "50 eV": 13.9, "70 eV": 13.7, "100 eV": 12.6, "200 eV": 9.36, "500 eV": 5.27, "1000 eV": 3.15}, "its_peak": {"eV": 54, "Å²": 14.0}, "BEB_rate_coefficient_for_Maxwellian_electrons_m³_per_s": {"kT = 2 eV": {"value": 7.6e-16, "with_the_methods'_highest_and_lowest_ionisation_energies": [7.6e-16, 8e-16]}, "kT = 3 eV": {"value": 5.5e-15, "with_the_methods'_highest_and_lowest_ionisation_energies": [5.5e-15, 5.7e-15]}, "kT = 5 eV": {"value": 3e-14, "with_the_methods'_highest_and_lowest_ionisation_energies": [3e-14, 3.1e-14]}, "kT = 10 eV": {"value": 1.3e-13, "with_the_methods'_highest_and_lowest_ionisation_energies": [1.3e-13, 1.3e-13]}}, "on_G₀W₀'s_levels": {"G₀W₀_levels_[binding_eV,kinetic_eV,electrons,make-up]": [[9.7, 67.3, 1, "44% V 3d, 31% I 5p"], [9.8, 43.8, 2, "70% I 5p, 28% V 3d"], [10.1, 12.7, 4, "99% I 5p"], [10.2, 15.4, 2, "90% I 5p"], [10.6, 16.1, 2, "98% I 5p"], [10.8, 99.6, 2, "82% V 3d"], [11.7, 18.2, 1, "77% I 5p"], [12.3, 56.9, 1, "47% I 5p, 44% V 3d"], [20.8, 11.2, 4, "92% I 5s"], [47.7, 73.4, 3, "100% V 3p", "DFT's"], [51.1, 74.2, 3, "100% V 3p", "DFT's"], [75.5, 40.4, 1, "99% V 3s", "DFT's"], [78.5, 40.7, 1, "99% V 3s", "DFT's"]], "BEB_cross_section_Å²": {"10 eV": 0.0309, "12 eV": 1.8, "15 eV": 4.76, "20 eV": 8.32, "30 eV": 12.4, "50 eV": 14.5, "70 eV": 14.5, "100 eV": 13.4, "200 eV": 10.1, "500 eV": 5.74, "1000 eV": 3.44}, "its_peak": {"eV": 58, "Å²": 14.6}, "BEB_rate_coefficient_for_Maxwellian_electrons_m³_per_s": {"kT = 2 eV": 8e-16, "kT = 3 eV": 5.8e-15, "kT = 5 eV": 3.2e-14, "kT = 10 eV": 1.3e-13}, "agreement": "Its first level, at 9.71 eV, is 5% above ωB97M-V's vertical ionisation energy without its spin–orbit shift. Its peak is 5% above that on Hartree–Fock's levels, and its rate at kT = 3 eV is 4% above theirs."}, "in_ωB97M-V": {"dipole_moment_D": 0.0, "mean_polarisability_Å³": 15.8}, "atoms_in_ωB97X-D3(BJ)_Å": "V 0.000 0.000 0.000; I -2.136 0.528 1.271; I 2.136 -0.528 -1.271", "notes_on_the_results": {"doubts": ["CCSD(T) is unsure, since its triples move it by 0.62 eV for the vertical ionisation energy.", "In ωB97M-V, VI2⁺ at the neutral's structure is a mixture of spins (⟨S²⟩ is 2.20, against 2.00 for a pure triplet), and no energy is corrected for that."]}, "run_times": ["ωB97X-D3(BJ) relaxations of a neutral species, with its vibrations, and its single points in four functionals and with spin–orbit coupling, and its ions at that structure, its Hartree–Fock orbitals and its dipole in small fields, in PySCF (3 atoms): 1,433 s on 4 vCPUs (AMD EPYC).", "ωB97X-D3(BJ) single points of a neutral and its cation, with the neutral's Hartree–Fock orbitals and G0W0 levels, in PySCF (3 atoms): 128 s on 4 vCPUs (AMD EPYC)."]}